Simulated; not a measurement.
{"formula": "ScAlN2", "space_group": "Pmc2_1", "property": "shifts of the vibrations at Γ with pressure", "method": {"name": "harmonic modes at Γ, from force constants by perturbation theory in r²SCAN, in cells with 2% less and more volume, with the shape and atoms relaxed", "program": "The DFT code, with our own scripts for the modes and their slopes", "known_error": "In our tests on 14 insulators without moments, half of 62 measured slopes, all under 10 cm⁻¹ per GPa, were met within 0.4, and nine in ten within 1.1."}, "notes": ["A Grüneisen parameter is −d ln ν/d ln V, and a slope is that times the frequency over the bulk modulus, both at zero pressure and 0 K.", "In our tests, two codes' Grüneisen parameters differed by up to 0.15 for lines above 170 cm⁻¹, and mostly by up to 0.4 for those from 90 to 150, and none under 90 was compared. For a line near 90 cm⁻¹ that pressure softens fast, they were −5.9 and −4.4.", "Polar modes are taken at their transverse frequencies.", "The remaining notes are on the crystal's structure and ground state.", "The gap in r²SCAN is typically 20 to 30% too narrow, by our tests."], "structure": {"cell": {"a": 3.323, "b": 5.904, "c": 4.952}, "sites": [["Sc", "2a", 0, 0.1755, 0], ["Al", "2b", 0.5, 0.3403, 0.4814], ["N", "2a", 0, 0.1831, 0.5643], ["N", "2b", 0.5, 0.3594, 0.1015]], "relaxed_in": "r²SCAN", "starting_structure": "an ordered model of a disordered alloy, made by putting other elements into a structure from the Materials Project or the Crystallography Open Database and relaxing it with the learned potential PET-OMat"}, "values": {"highest_mode_slope_cm-1_per_GPa": 7.2, "highest_mode_gruneisen_parameter": 1.4, "least_gruneisen_parameter_of_modes_from_50_cm-1": null, "modes": [{"frequency_cm-1": 153, "symmetry": "A2", "allowed_in": "Raman", "gruneisen_parameter": -1.9, "slope_cm-1_per_GPa": -2.0, "kinetic_energy_and_motion": "Sc 61%, N 25%"}, {"frequency_cm-1": 232, "symmetry": "A1", "allowed_in": "Raman and infrared", "gruneisen_parameter": 1.8, "slope_cm-1_per_GPa": 2.9, "kinetic_energy_and_motion": "Sc 56%, Al 23%, N 21%"}, {"frequency_cm-1": 247, "symmetry": "A2", "allowed_in": "Raman", "gruneisen_parameter": 1.35, "slope_cm-1_per_GPa": 2.3, "kinetic_energy_and_motion": "Al 57%, N 24%, Sc 18%"}, {"frequency_cm-1": 250, "symmetry": "B2", "allowed_in": "Raman and infrared", "gruneisen_parameter": 0.45, "slope_cm-1_per_GPa": 0.8, "kinetic_energy_and_motion": "Sc 77%, Al 16%"}, {"frequency_cm-1": 307, "symmetry": "A1", "allowed_in": "Raman and infrared", "gruneisen_parameter": 0.02, "slope_cm-1_per_GPa": 0.1, "kinetic_energy_and_motion": "Sc 53%, Al 25%, N 21%"}, {"frequency_cm-1": 311, "symmetry": "B1", "allowed_in": "Raman and infrared", "gruneisen_parameter": 0.88, "slope_cm-1_per_GPa": 1.9, "kinetic_energy_and_motion": "Al 47%, Sc 38%, N 15%"}, {"frequency_cm-1": 373, "symmetry": "B2", "allowed_in": "Raman and infrared", "gruneisen_parameter": 0.04, "slope_cm-1_per_GPa": 0.1, "kinetic_energy_and_motion": "N 42%, Al 35%, Sc 23%"}, {"frequency_cm-1": 439, "symmetry": "B2", "allowed_in": "Raman and infrared", "gruneisen_parameter": 0.77, "slope_cm-1_per_GPa": 2.4, "kinetic_energy_and_motion": "Sc 42%, Al 35%, N 23%"}, {"frequency_cm-1": 441, "symmetry": "A1", "allowed_in": "Raman and infrared", "gruneisen_parameter": 1.09, "slope_cm-1_per_GPa": 3.4, "kinetic_energy_and_motion": "Al 44%, Sc 38%, N 18%"}, {"frequency_cm-1": 465, "symmetry": "A1", "allowed_in": "Raman and infrared", "gruneisen_parameter": 0.16, "slope_cm-1_per_GPa": 0.5, "kinetic_energy_and_motion": "N 73%, Al 26%"}, {"frequency_cm-1": 517, "symmetry": "B2", "allowed_in": "Raman and infrared", "gruneisen_parameter": -0.05, "slope_cm-1_per_GPa": -0.2, "kinetic_energy_and_motion": "Al 50%, N 46%"}, {"frequency_cm-1": 533, "symmetry": "A2", "allowed_in": "Raman", "gruneisen_parameter": 1.68, "slope_cm-1_per_GPa": 6.2, "kinetic_energy_and_motion": "N 70%, Al 27%; stretches Al–N"}, {"frequency_cm-1": 553, "symmetry": "A1", "allowed_in": "Raman and infrared", "gruneisen_parameter": 0.83, "slope_cm-1_per_GPa": 3.2, "kinetic_energy_and_motion": "N 68%, Al 30%; stretches Al–N"}, {"frequency_cm-1": 553, "symmetry": "B1", "allowed_in": "Raman and infrared", "gruneisen_parameter": 1.91, "slope_cm-1_per_GPa": 7.4, "kinetic_energy_and_motion": "N 76%, Al 24%; stretches Al–N"}, {"frequency_cm-1": 575, "symmetry": "B2", "allowed_in": "Raman and infrared", "gruneisen_parameter": 1.16, "slope_cm-1_per_GPa": 4.7, "kinetic_energy_and_motion": "N 79%; stretches Al–N"}, {"frequency_cm-1": 581, "symmetry": "A2", "allowed_in": "Raman", "gruneisen_parameter": 1.57, "slope_cm-1_per_GPa": 6.4, "kinetic_energy_and_motion": "N 81%, Sc 17%"}, {"frequency_cm-1": 596, "symmetry": "B1", "allowed_in": "Raman and infrared", "gruneisen_parameter": 1.43, "slope_cm-1_per_GPa": 5.9, "kinetic_energy_and_motion": "N 81%, Sc 17%"}, {"frequency_cm-1": 637, "symmetry": "A1", "allowed_in": "Raman and infrared", "gruneisen_parameter": 0.61, "slope_cm-1_per_GPa": 2.7, "kinetic_energy_and_motion": "N 80%, Al 19%; stretches Al–N"}, {"frequency_cm-1": 669, "symmetry": "B2", "allowed_in": "Raman and infrared", "gruneisen_parameter": null, "slope_cm-1_per_GPa": null, "kinetic_energy_and_motion": "N 93%; stretches Al–N"}, {"frequency_cm-1": 731, "symmetry": "A1", "allowed_in": "Raman and infrared", "gruneisen_parameter": 1.52, "slope_cm-1_per_GPa": 7.8, "kinetic_energy_and_motion": "N 91%; stretches Al–N"}, {"frequency_cm-1": 737, "symmetry": "B2", "allowed_in": "Raman and infrared", "gruneisen_parameter": 1.4, "slope_cm-1_per_GPa": 7.2, "kinetic_energy_and_motion": "N 83%, Al 17%; stretches Al–N"}], "bulk_modulus_GPa": 143, "percent_change_of_axes_for_1_percent_of_volume": {"a": 0.11, "b": -0.06, "c": 0.94}}, "ground_state": {"method": "r²SCAN", "program": "dft", "energy_above_hull_meV_per_atom": 197, "magnetic_order": "none"}, "notes_on_the_results": {"notes": ["The line at 669 cm⁻¹ moves too unevenly on the two sides to have a single slope. Squeezing and stretching give Grüneisen parameters of 0.31 and 0.56. Any other figure for such a line is the mean of the two sides', and counts as no value.", "A separate calculation of its harmonic spectrum, by frozen waves, found no imaginary mode at its own wavevectors.", "The remaining notes are on the crystal's structure and ground state.", "Another structure of this formula, one from the Materials Project in space group Pna2_1, lies 20 meV per atom below the crystal."]}, "run_times": {"this_property": ["r²SCAN relaxation in a fixed cell, 8 runs (8 atoms, 400 k-points): from 6 s (2 steps) to 11 s (4 steps) on 16 vCPUs (AMD EPYC), summing to 67 s.", "r²SCAN DFPT Γ-point phonons with their ground state, 3 runs (8 atoms, 90 k-points): 8 to 10 s each on 16 vCPUs (AMD EPYC), summing to 27 s.", "Together these used 25 vCPU-minutes."]}}